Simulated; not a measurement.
{"molecule": "CuH(acac)", "what": "How (acetylacetonato)hydridocopper ionises, takes up an electron and breaks into ions, in the gas", "formula": "C5H8CuO2", "ligands": {"acac": "acetylacetonato"}, "about": "Each species is calculated as one molecule in vacuum, in its lowest form found. Molecules are chosen to fill series, and some have never been made.", "series": ["The ions of MH(acac), in the gas", "The ions of Cu(acac)X, in the gas", "The ions of CuHX, in the gas", "The ions of CuH₂₋ₙ(acac)ₙ, in the gas", "Ions by the loss of H from MH(acac), in the gas", "Ions by the loss of X from Cu(acac)X, in the gas", "Ions by the loss of H from CuHX, in the gas", "Ions by the loss of acac from MH(acac), in the gas", "Ions by the loss of acac from Cu(acac)X, in the gas", "Ions by the loss of X from CuHX, in the gas"], "method": {"program": "PySCF 2.15.1, with density fitting. Our own code converges most of its orbitals, by direct minimisation, moves the atoms, and does some of its sums in a faster order.", "structures": "Relaxed in ωB97X-D3(BJ) and def2-TZVP (def2-SVP on C and H past 12 atoms), with core potentials beyond Kr, and with diffuse s and p functions for an anion. Differences of its forces gave the harmonic vibrations. Hirshfeld's charges and spins rest on spherical, spin-restricted Hartree–Fock atoms in their ground configurations, with fractional fillings.", "search": "A neutral's shapes, conformers and spins were searched with the learned potential OrbMol-v2, and then with DFT. Each ion was relaxed in its likely spins, first in def2-SVP, from the neutral's structure, from forms that the potential proposed and, with up to 8 atoms, from stretched and bent ones. It's the lowest form that any start reached, even if its bonds changed. Other isomers weren't searched for, and may lie lower.", "energies": "Differences of single points on those structures, with all electrons and scalar relativity (X2C), in x2c-TZVPPall with diffuse s, p and d functions (on H, x2c-TZVPall with a diffuse s). Each electronic state is the lowest found in ωB97X-D3(BJ), and the other methods start from it. Open shells are unrestricted, and so is a singlet where that was found to lower it. The main method is ωB97M-V, whose VV10 term is added after convergence, and B2GP-PLYP is a double hybrid. Each species has the spin that is lowest in ωB97M-V, unless all three other functionals put another lower. PBE0, and r²SCAN more so, tend to spread a hole or an extra electron too widely, which makes such ions too stable. An anion counts only if it holds its electron, in ωB97M-V and at its own structure, since the energy of one that doesn't depends on the basis.", "shared_terms": "Every method's value includes the same spin–orbit shift, from two-component X2C with Boettger's screening, in a split-valence basis, with 30% exact and 70% non-collinear Slater exchange, whose spin part is scaled where a transition metal's spin would otherwise change. In tests that scaling itself lowered a state by up to 0.14 eV (2% of an ionisation energy), and which states had it isn't recorded. The shift can also miss much of a degenerate level's lowering, which matters most in small radicals of heavy metals. Adiabatic values and thresholds are for 0 K, with the same unscaled zero-point energies. Vertical ones have none. An affinity is positive where the anion lies below the neutral.", "neutrals_whose_search_was_refined_in_PBE0-D3(BJ)_in_dft": ["CuH(acac)", "Cu(acac)", "CuH", "acac"]}, "checks_against_measurements": ["On 24 measured vertical ionisation energies of transition metals' compounds (d⁰ and d¹⁰ halides and oxides, metallocenes and two carbonyls), ωB97M-V is off by a mean of 0.22 eV (2.3%), which passes the limit of 5% that was set beforehand, as do its trends. It had no case like this one, so this counts as unchecked.", "On 23 measured adiabatic ionisation energies of transition metals' compounds (small oxides, carbonyls, Cp compounds and three monofluorides), ωB97M-V is off by a mean of 0.22 eV (2.9%), which passes the limit of 5% that was set beforehand, as do its trends. It had no case like this one, so this counts as unchecked.", "On 36 measured adiabatic electron affinities of transition metals' compounds (mostly oxides and carbonyls, with only two halides), ωB97M-V is off by a mean of 0.20 eV (9.8%), which passes the limit of 12% that was set beforehand, as do its trends. It had no case like this one, so this counts as unchecked.", "On 14 measured vertical detachment energies (two thirds of them of metal halides' closed-shell anions), ωB97M-V is off by a mean of 0.13 eV (2.7%), but that is too few to judge. It gave no value for 1 more. Its mean signed error is -2.0%, and its largest is 0.22 eV. Its differences between related molecules are 17% off, and 5 of the 5 that are clearly not zero have the right sign. The other methods' mean errors are PBE0-D3(BJ) 11.1% on 14, r²SCAN-D4 15.0% on 14, B2GP-PLYP-D3(BJ) 5.4% on 14, CCSD(T) 1.2% on 14.", "On 16 measured thresholds of dissociative ionisation (of halomethanes, three hydrides and three carbonyls), ωB97M-V is off by a mean of 0.25 eV (2.1%), which passes the limit of 3% that was set beforehand, as do its trends. It had no case like this one, so this counts as unchecked.", "Vertical affinities and the other thresholds have no check of their own."], "check_of_the_search": "120 of these molecules, of up to 25 atoms, were drawn at random and calculated again from other starts, with twice the search. Of 63 main-group ones, 59 kept their ionisation energies and adiabatic affinity within 0.05 eV (about 0.5% of an ionisation energy), and in 1 a value changed by over 0.2 eV or only one search found the ion. Of 57 with a transition metal, 54 kept their ionisation energies and adiabatic affinity within 0.05 eV (about 0.5% of an ionisation energy), and in none a value changed by over 0.2 eV or only one search found the ion.", "check_in_a_second_code": "Psi4 1.11 repeated ωB97M-V's single points for 56 small molecules drawn at random, from its own first guess and with no search for the electronic state. Of 99 adiabatic ionisation energies and affinities, 88 agree within 0.02 eV (about 0.2% of an ionisation energy, or 1% of an affinity), and 9 differ by over 0.1 eV. In 8 of those Psi4's total energies are the higher, as they would be if it stopped in a higher state. The median difference is 0.3 meV. ", "doubts": ["Some of these results are doubtful; see the notes after them."], "ionisation": {"vertical_ionisation_energy": {"eV": {"ωB97M-V": 8.8, "PBE0-D3(BJ)": 8.77, "r²SCAN-D4": 8.67, "B2GP-PLYP-D3(BJ)": 8.91}, "agreement": "They agree on its sign, and span 0.24 eV (3% of ωB97M-V's).", "of_which_eV": {"spin–orbit": 0.0}}, "adiabatic_ionisation_energy": {"the_ion_is": "rearranged", "eV": {"ωB97M-V": 6.3, "PBE0-D3(BJ)": 6.47, "r²SCAN-D4": 6.99, "B2GP-PLYP-D3(BJ)": 5.76}, "agreement": "They agree on its sign, and span 1.23 eV (20% of ωB97M-V's).", "of_which_eV": {"zero-point": 0.13, "spin–orbit": 0.01}}, "the_ion's_relaxation_from_the_neutral's_structure_in_ωB97M-V_eV": -2.62, "the_orbital_that_is_emptied_in_ωB97M-V": {"percent_on": {"C 2p": 59, "O 2p": 34}, "rms_radius_Å": 1.7, "without_that_electron_it_is_a": "triplet"}, "notes": ["CuH(acac)⁺ has 1 stretched or broken Cu–H bond (2.80 Å) and 1 new O–H contact at a bonding distance (0.97 Å).", "A spectrum is unlikely to show the adiabatic value, since that form is so unlike the neutral, and a barrier may lie between them.", "In the search's def2-SVP, the lowest form with the neutral's bonds is a singlet 2.6 eV higher, which may not be a minimum."]}, "attachment": {"vertical_electron_affinity": {"eV": {"ωB97M-V": 1.43, "PBE0-D3(BJ)": 1.33, "r²SCAN-D4": 1.45, "B2GP-PLYP-D3(BJ)": 2.16}, "agreement": "They agree on its sign, and span 0.83 eV (58% of ωB97M-V's).", "of_which_eV": {"spin–orbit": 0.0}}, "adiabatic_electron_affinity": {"eV": {"ωB97M-V": 1.95, "PBE0-D3(BJ)": 1.79, "r²SCAN-D4": 1.74, "B2GP-PLYP-D3(BJ)": 2.55}, "agreement": "They agree on its sign, and span 0.81 eV (42% of ωB97M-V's).", "of_which_eV": {"zero-point": 0.09, "spin–orbit": 0.0}}, "anion's_vertical_detachment_energy": {"eV": {"ωB97M-V": 2.55, "PBE0-D3(BJ)": 2.41, "r²SCAN-D4": 2.37, "B2GP-PLYP-D3(BJ)": 3.23}, "agreement": "They agree on its sign, and span 0.86 eV (34% of ωB97M-V's).", "of_which_eV": {"spin–orbit": -0.01}}, "the_ion's_relaxation_from_the_neutral's_structure_in_ωB97M-V_eV": -0.42, "the_extra_electron's_orbital_in_the_relaxed_anion_in_ωB97M-V": {"percent_on": {"Cu 3d": 59, "Cu 4s": 19, "H 1s": 10, "O 2p": 8}, "rms_radius_Å": 1.4, "without_that_electron_it_is_a": "doublet"}}, "breaking": {"a_threshold_is": "The least energy that an electron has to bring, for two parts at rest in their lowest forms. An ion can appear later than that, since no barrier or rate of breaking is calculated, and attachment happens only at the molecule's resonances, which aren't calculated either. A negative threshold means that the step gives out energy. To break a bond into neutrals or an ion pair, an electron usually has to excite the molecule first, which can take several eV more than the energy given. Only the breaks that are listed were calculated, and another, such as one within a ligand or the loss of H2 or HX, may need less.", "breaks": [{"parts": [{"species": "Cu(acac)", "name": "(acetylacetonato)copper", "spins": {"Cu(acac)": "singlet", "Cu(acac)⁺": "doublet", "Cu(acac)⁻": "doublet"}, "in_ωB97M-V_eV": {"adiabatic ionisation energy": 7.74, "adiabatic electron affinity": 0.3}}, {"species": "H", "name": "hydrogen atom", "spins": {"H": "doublet", "H⁺": "singlet", "H⁻": "singlet"}, "in_ωB97M-V_eV": {"adiabatic ionisation energy": 13.45, "adiabatic electron affinity": 0.76}}], "thresholds": [{"bond dissociation energy at 0 K": "CuH(acac) → Cu(acac) + H", "eV": {"ωB97M-V": 1.87, "PBE0-D3(BJ)": 1.94, "r²SCAN-D4": 2.25, "B2GP-PLYP-D3(BJ)": 1.19}, "agreement": "They agree on its sign, and span 1.06 eV (57% of ωB97M-V's).", "of_which_eV": {"zero-point": -0.2, "spin–orbit": 0.0}}, {"dissociative ionisation": "e⁻ + CuH(acac) → Cu(acac)⁺ + H + 2 e⁻", "eV": {"ωB97M-V": 9.6, "PBE0-D3(BJ)": 9.42, "r²SCAN-D4": 9.51, "B2GP-PLYP-D3(BJ)": 9.59}, "agreement": "They agree on its sign, and span 0.18 eV (2% of ωB97M-V's).", "of_which_eV": {"zero-point": -0.19, "spin–orbit": 0.0}, "dissociation_energy_of_CuH(acac)⁺_into_these_in_ωB97M-V_eV": 3.3}, {"dissociative ionisation": "e⁻ + CuH(acac) → Cu(acac) + H⁺ + 2 e⁻", "eV": {"ωB97M-V": 15.32, "PBE0-D3(BJ)": 15.58, "r²SCAN-D4": 15.86, "B2GP-PLYP-D3(BJ)": 14.76}, "agreement": "They agree on its sign, and span 1.10 eV (7% of ωB97M-V's).", "of_which_eV": {"zero-point": -0.2, "spin–orbit": 0.0}, "dissociation_energy_of_CuH(acac)⁺_into_these_in_ωB97M-V_eV": 9.02}, {"dissociative attachment": "e⁻ + CuH(acac) → Cu(acac)⁻ + H", "eV": {"ωB97M-V": 1.57, "PBE0-D3(BJ)": 1.53, "r²SCAN-D4": 1.74, "B2GP-PLYP-D3(BJ)": 0.92}, "agreement": "They agree on its sign, and span 0.82 eV (52% of ωB97M-V's).", "of_which_eV": {"zero-point": -0.25, "spin–orbit": 0.01}, "dissociation_energy_of_CuH(acac)⁻_into_these_in_ωB97M-V_eV": 3.52}, {"dissociative attachment": "e⁻ + CuH(acac) → Cu(acac) + H⁻", "eV": {"ωB97M-V": 1.11, "PBE0-D3(BJ)": 1.36, "r²SCAN-D4": 1.57, "B2GP-PLYP-D3(BJ)": 0.68}, "agreement": "They agree on its sign, and span 0.89 eV (80% of ωB97M-V's).", "of_which_eV": {"zero-point": -0.2, "spin–orbit": 0.0}, "dissociation_energy_of_CuH(acac)⁻_into_these_in_ωB97M-V_eV": 3.05}, {"ion pair": "e⁻ + CuH(acac) → Cu(acac)⁺ + H⁻ + e⁻", "eV": {"ωB97M-V": 8.84, "PBE0-D3(BJ)": 8.84, "r²SCAN-D4": 8.83, "B2GP-PLYP-D3(BJ)": 9.09}, "agreement": "They agree on its sign, and span 0.26 eV (3% of ωB97M-V's).", "of_which_eV": {"zero-point": -0.19, "spin–orbit": 0.0}}]}, {"parts": [{"species": "CuH", "name": "copper monohydride", "spins": {"CuH": "singlet", "CuH⁺": "doublet", "CuH⁻": "doublet"}, "in_ωB97M-V_eV": {"adiabatic ionisation energy": 9.38, "adiabatic electron affinity": 0.32}}, {"species": "acac", "name": "the neutral radical of the acetylacetonato ligand", "spins": {"acac": "doublet", "acac⁺": "singlet", "acac⁻": "singlet"}, "in_ωB97M-V_eV": {"adiabatic ionisation energy, to acac⁺ (rearranged)": 8.28, "adiabatic electron affinity": 2.71}, "notes": ["acac⁺ has 1 new O–C contact at a bonding distance (1.54 Å).", "In the search's def2-SVP, the lowest form with the neutral's bonds is a triplet 1.3 eV higher, which may not be a minimum."]}], "thresholds": [{"bond dissociation energy at 0 K": "CuH(acac) → CuH + acac", "eV": {"ωB97M-V": 2.52, "PBE0-D3(BJ)": 2.62, "r²SCAN-D4": 2.93, "B2GP-PLYP-D3(BJ)": 2.12}, "agreement": "They agree on its sign, and span 0.81 eV (32% of ωB97M-V's).", "of_which_eV": {"zero-point": -0.18, "spin–orbit": 0.01}}, {"dissociative ionisation": "e⁻ + CuH(acac) → CuH⁺ + acac + 2 e⁻", "eV": {"ωB97M-V": 11.89, "PBE0-D3(BJ)": 11.99, "r²SCAN-D4": 12.39, "B2GP-PLYP-D3(BJ)": 12.12}, "agreement": "They agree on its sign, and span 0.50 eV (4% of ωB97M-V's).", "of_which_eV": {"zero-point": -0.19, "spin–orbit": 0.0}, "dissociation_energy_of_CuH(acac)⁺_into_these_in_ωB97M-V_eV": 5.59}, {"dissociative ionisation": "e⁻ + CuH(acac) → CuH + acac⁺ (rearranged) + 2 e⁻", "eV": {"ωB97M-V": 10.8, "PBE0-D3(BJ)": 10.99, "r²SCAN-D4": 11.35, "B2GP-PLYP-D3(BJ)": 10.44}, "agreement": "They agree on its sign, and span 0.91 eV (8% of ωB97M-V's).", "of_which_eV": {"zero-point": -0.15, "spin–orbit": 0.01}, "dissociation_energy_of_CuH(acac)⁺_into_these_in_ωB97M-V_eV": 4.49}, {"dissociative attachment": "e⁻ + CuH(acac) → CuH⁻ + acac", "eV": {"ωB97M-V": 2.19, "PBE0-D3(BJ)": 2.16, "r²SCAN-D4": 2.35, "B2GP-PLYP-D3(BJ)": 1.76}, "agreement": "They agree on its sign, and span 0.59 eV (27% of ωB97M-V's).", "of_which_eV": {"zero-point": -0.2, "spin–orbit": 0.01}, "dissociation_energy_of_CuH(acac)⁻_into_these_in_ωB97M-V_eV": 4.14}, {"dissociative attachment": "e⁻ + CuH(acac) → CuH + acac⁻", "eV": {"ωB97M-V": -0.2, "PBE0-D3(BJ)": -0.06, "r²SCAN-D4": 0.22, "B2GP-PLYP-D3(BJ)": -0.69}, "agreement": "They disagree on its sign, and span 0.91 eV (455% of ωB97M-V's).", "of_which_eV": {"zero-point": -0.17, "spin–orbit": 0.01}, "dissociation_energy_of_CuH(acac)⁻_into_these_in_ωB97M-V_eV": 1.75}, {"ion pair": "e⁻ + CuH(acac) → CuH⁺ + acac⁻ + e⁻", "eV": {"ωB97M-V": 9.18, "PBE0-D3(BJ)": 9.31, "r²SCAN-D4": 9.68, "B2GP-PLYP-D3(BJ)": 9.31}, "agreement": "They agree on its sign, and span 0.50 eV (5% of ωB97M-V's).", "of_which_eV": {"zero-point": -0.19, "spin–orbit": 0.0}}]}], "notes": ["In ωB97M-V the lowest dissociative ionisation here is e⁻ + CuH(acac) → Cu(acac)⁺ + H + 2 e⁻, at 9.60 eV. It's the lowest in the other methods too.", "In ωB97M-V the lowest dissociative attachment here is e⁻ + CuH(acac) → CuH + acac⁻, at -0.20 eV. It's the lowest in the other methods too."]}, "structures": [{"species": "CuH(acac)", "spin": "doublet", "⟨S²⟩_in_ωB97M-V": 0.75, "in_ωB97X-D3(BJ)": {"parts": [{"part": "Cu", "count": 1, "Hirshfeld_charge_e": 0.52, "Hirshfeld_spin": 0.73}, {"part": "H", "count": 1, "distances_Å": {"Cu–H": 1.499}, "Hirshfeld_charge_e": -0.2, "Hirshfeld_spin": 0.13}, {"part": "acac", "count": 1, "distances_Å": {"Cu–O": [1.893, 1.929]}, "Hirshfeld_charge_e": -0.32, "Hirshfeld_spin": 0.14}], "angles_degrees": {"H–Cu–O": [101, 162], "O–Cu–O": [97]}, "zero_point_energy_eV": 3.278, "atoms_Å": "Cu 0.000 0.000 0.000; H 1.156 0.137 -0.943; C 0.359 -3.302 2.568; C -0.208 -2.064 1.915; O 0.512 -1.576 0.987; C -1.448 -1.559 2.362; C -2.088 -0.422 1.846; C -3.415 0.013 2.416; O -1.636 0.308 0.902; H 1.351 -3.063 2.982; H -0.287 -3.695 3.365; H 0.506 -4.075 1.798; H -1.945 -2.094 3.171; H -3.762 -0.642 3.225; H -3.322 1.044 2.791; H -4.163 0.028 1.608"}}, {"species": "CuH(acac)⁺", "spin": "singlet", "spins_relaxed": ["singlet", "triplet"], "starts_relaxed": {"by the learned potential": 52, "by DFT": 4}, "in_ωB97X-D3(BJ)": {"parts": [{"part": "Cu", "count": 1, "Hirshfeld_charge_e": 0.56}, {"part": "H", "count": 1, "distances_Å": {"Cu–H": 2.795}, "Hirshfeld_charge_e": 0.23}, {"part": "acac", "count": 1, "distances_Å": {"Cu–O": [1.938, 2.085]}, "Hirshfeld_charge_e": 0.21}], "angles_degrees": {"H–Cu–O": [16, 111], "O–Cu–O": [95]}, "zero_point_energy_eV": 3.403, "atoms_Å": "Cu 0.000 0.000 0.000; H 2.121 -1.815 -0.136; C 2.015 -3.671 1.318; C 0.985 -2.590 1.230; O 1.281 -1.617 0.301; C -0.139 -2.554 1.982; C -1.236 -1.581 2.022; C -2.342 -1.864 2.993; O -1.307 -0.558 1.318; H 2.992 -3.242 1.600; H 1.737 -4.421 2.068; H 2.122 -4.175 0.343; H -0.245 -3.390 2.676; H -1.932 -1.929 4.013; H -3.105 -1.078 2.943; H -2.793 -2.843 2.763"}}, {"species": "CuH(acac)⁻", "spin": "singlet", "spins_relaxed": ["singlet", "triplet"], "starts_relaxed": {"by the learned potential": 24, "by DFT": 3}, "in_ωB97X-D3(BJ)": {"parts": [{"part": "Cu", "count": 1, "Hirshfeld_charge_e": 0.02}, {"part": "H", "count": 1, "distances_Å": {"Cu–H": 1.536}, "Hirshfeld_charge_e": -0.33}, {"part": "acac", "count": 1, "distances_Å": {"Cu–O": [2.009, 2.325]}, "Hirshfeld_charge_e": -0.69}], "angles_degrees": {"H–Cu–O": [121, 155], "O–Cu–O": [84]}, "zero_point_energy_eV": 3.185, "atoms_Å": "Cu 0.000 0.000 0.000; H 0.963 0.478 -1.097; C 0.238 -3.583 2.908; C -0.259 -2.328 2.185; O 0.472 -1.880 1.283; C -1.509 -1.784 2.606; C -2.113 -0.638 2.052; C -3.457 -0.192 2.623; O -1.668 0.081 1.118; H 1.223 -3.370 3.352; H -0.448 -3.932 3.695; H 0.379 -4.386 2.167; H -2.038 -2.292 3.417; H -3.815 -0.842 3.436; H -3.361 0.840 2.998; H -4.203 -0.179 1.813"}}], "notes_on_the_results": {"doubts": ["The double hybrid lies 0.71 eV outside the other functionals' range for the vertical electron affinity (and over 0.6 eV for the adiabatic electron affinity, the anion's vertical detachment energy and 2 thresholds). Either side may be wrong, as where one determinant describes a species badly."]}, "run_times": ["ωB97X-D3(BJ) relaxations of a neutral species, with its vibrations, and its single points in four functionals and with spin–orbit coupling, and its ions at that structure, its Hartree–Fock orbitals and its dipole in small fields, in PySCF, 3 runs (14 to 16 atoms): 653 to 1,159 s each on 8 vCPUs (AMD EPYC, Intel Xeon).", "search over the ions' shapes, conformers and spins, with the learned potential OrbMol-v2, 3 runs (14 to 16 atoms): 40 to 151 s each on 4 vCPUs (AMD EPYC).", "ωB97X-D3(BJ) relaxations of a cation, with its vibrations, and its single points in four functionals and with spin–orbit coupling, in PySCF, 3 runs (14 to 16 atoms): 431 to 1,081 s each on 8 vCPUs (AMD EPYC).", "ωB97X-D3(BJ) relaxations of an anion, with its vibrations, and its single points in four functionals and with spin–orbit coupling, in PySCF, 3 runs (14 to 16 atoms): 517 to 1,000 s each on 8 vCPUs (AMD EPYC, Intel Xeon).", "ωB97X-D3(BJ) relaxations of a neutral species, with its vibrations, and its single points in four functionals and with spin–orbit coupling, and its ions at that structure, its Hartree–Fock orbitals and its dipole in small fields, in PySCF, 2 runs (1 to 2 atoms): 6 to 59 s each on 4 vCPUs (AMD EPYC).", "ωB97X-D3(BJ) relaxations of a cation, with its vibrations, and its single points in four functionals and with spin–orbit coupling, in PySCF, 2 runs (1 to 2 atoms): 4 to 36 s each on 4 vCPUs (AMD EPYC, Intel Xeon).", "ωB97X-D3(BJ) relaxations of an anion, with its vibrations, and its single points in four functionals and with spin–orbit coupling, in PySCF, 2 runs (1 to 2 atoms): 4 to 64 s each on 4 vCPUs (AMD EPYC)."]}